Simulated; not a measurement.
{"formula": "C9H8Br2O3", "space_group": "P2_1", "property": "electric field gradients and quadrupole couplings", "method": {"name": "r²SCAN+rVV10", "program": "dft", "known_error": "In our tests on 74 crystals, 83 quadrupole couplings of various elements lay typically 10% from the measured ones, and within 25% four times in five, though small ones can be far off."}, "notes": ["The gradients are for atoms at rest. Vzz is the tensor's principal value of largest size. A coupling is the size of eQVzz/h, for the isotope's tabulated quadrupole moment Q (Stone, IAEA, INDC(NDS)-0833, 2021). A site's number counts its element's sites in the structure's order.", "Our tests had no ²H. Where water or a CH₃, NH₃ or NH₄ group turns, a measured coupling is an average, and can be far smaller.", "The remaining notes are on the crystal's structure and ground state.", "In a crystal of molecules, the gap in r²SCAN+rVV10 was typically 35 to 45% narrower than by G₀W₀ in our tests."], "caution": "Some of these results are doubtful; see the notes after them.", "structure": {"cell": {"a": 6.881, "b": 8.096, "c": 8.583, "beta": 98.11}, "sites": [["C", "2a", 0.0018, 0, 0.3817], ["C", "2a", 0.1645, 0.0937, 0.3262], ["C", "2a", 0.1846, 0.255, 0.305], ["C", "2a", 0.2697, 0.0949, 0.9897], ["C", "2a", 0.2842, 0.9677, 0.0923], ["C", "2a", 0.2977, 0.267, 0.0472], ["C", "2a", 0.3399, 0.0069, 0.2682], ["C", "2a", 0.3644, 0.2799, 0.2248], ["C", "2a", 0.4287, 0.8673, 0.3703], ["H", "2a", 0.0719, 0.4261, 0.7167], ["H", "2a", 0.061, 0.9098, 0.4716], ["H", "2a", 0.0853, 0.3529, 0.3255], ["H", "2a", 0.2513, 0.6155, 0.6302], ["H", "2a", 0.3251, 0.7659, 0.3739], ["H", "2a", 0.4485, 0.3929, 0.2513], ["H", "2a", 0.4397, 0.3208, 0.6723], ["H", "2a", 0.4686, 0.9154, 0.4891], ["O", "2a", 0.1329, 0.6043, 0.555], ["O", "2a", 0.2613, 0.3876, 0.9639], ["O", "2a", 0.4815, 0.1388, 0.2727], ["Br", "2a", 0.1981, 0.0732, 0.7706], ["Br", "2a", 0.2397, 0.7478, 0.0316]], "relaxed_in": "r²SCAN+rVV10", "starting_structure": "a measured one from the Crystallography Open Database"}, "values": {"sites": {"C1": {"Vzz_1e21_V_per_m2": 3.46, "asymmetry": 0.34}, "C2": {"Vzz_1e21_V_per_m2": 2.47, "asymmetry": 0.88}, "C3": {"Vzz_1e21_V_per_m2": 1.99, "asymmetry": 0.97}, "C4": {"Vzz_1e21_V_per_m2": 2.92, "asymmetry": 0.6}, "C5": {"Vzz_1e21_V_per_m2": -3.02, "asymmetry": 0.14}, "C6": {"Vzz_1e21_V_per_m2": 4.58, "asymmetry": 0.19}, "C7": {"Vzz_1e21_V_per_m2": 3.39, "asymmetry": 0.59}, "C8": {"Vzz_1e21_V_per_m2": 3.59, "asymmetry": 0.36}, "C9": {"Vzz_1e21_V_per_m2": 1.19, "asymmetry": 0.15}, "H1": {"Vzz_1e21_V_per_m2": 2.5, "asymmetry": 0.09, "isotope": "2H", "quadrupole_coupling_size_MHz": 0.173, "highest_NQR_line_MHz": 0.134}, "H2": {"Vzz_1e21_V_per_m2": 2.58, "asymmetry": 0.1, "isotope": "2H", "quadrupole_coupling_size_MHz": 0.178, "highest_NQR_line_MHz": 0.138}, "H3": {"Vzz_1e21_V_per_m2": 3.0, "asymmetry": 0.06, "isotope": "2H", "quadrupole_coupling_size_MHz": 0.207, "highest_NQR_line_MHz": 0.158}, "H4": {"Vzz_1e21_V_per_m2": 3.88, "asymmetry": 0.15, "isotope": "2H", "quadrupole_coupling_size_MHz": 0.268, "highest_NQR_line_MHz": 0.211}, "H5": {"Vzz_1e21_V_per_m2": 2.74, "asymmetry": 0.04, "isotope": "2H", "quadrupole_coupling_size_MHz": 0.189, "highest_NQR_line_MHz": 0.144}, "H6": {"Vzz_1e21_V_per_m2": 2.68, "asymmetry": 0.06, "isotope": "2H", "quadrupole_coupling_size_MHz": 0.186, "highest_NQR_line_MHz": 0.142}, "H7": {"Vzz_1e21_V_per_m2": 2.77, "asymmetry": 0.03, "isotope": "2H", "quadrupole_coupling_size_MHz": 0.191, "highest_NQR_line_MHz": 0.145}, "H8": {"Vzz_1e21_V_per_m2": 2.84, "asymmetry": 0.04, "isotope": "2H", "quadrupole_coupling_size_MHz": 0.196, "highest_NQR_line_MHz": 0.149}, "O1": {"Vzz_1e21_V_per_m2": -17.0, "asymmetry": 0.97, "isotope": "17O", "quadrupole_coupling_size_MHz": 10.5, "highest_NQR_line_MHz": 2.8}, "O2": {"Vzz_1e21_V_per_m2": -17.2, "asymmetry": 0.25, "isotope": "17O", "quadrupole_coupling_size_MHz": 10.6, "highest_NQR_line_MHz": 3.15}, "O3": {"Vzz_1e21_V_per_m2": -20.3, "asymmetry": 0.71, "isotope": "17O", "quadrupole_coupling_size_MHz": 12.6, "highest_NQR_line_MHz": 3.49}, "Br1": {"Vzz_1e21_V_per_m2": 77.3, "asymmetry": 0.14, "Vzz_axis": "towards a neighbouring C", "isotope": "79Br", "quadrupole_coupling_size_MHz": 577, "highest_NQR_line_MHz": 290}, "Br2": {"Vzz_1e21_V_per_m2": 76.7, "asymmetry": 0.26, "Vzz_axis": "towards a neighbouring C", "isotope": "79Br", "quadrupole_coupling_size_MHz": 572, "highest_NQR_line_MHz": 289}}}, "ground_state": {"method": "r²SCAN+rVV10", "program": "dft", "energy_above_hull_meV_per_atom": 345, "magnetic_order": "none"}, "notes_on_the_results": {"notes": ["By Löwdin's projections, Br1's p orbital along the axis of Vzz holds 1.18 electrons, and the two across it 1.93 each on average; Br2's p orbital along the axis of Vzz holds 1.15 electrons, and the two across it 1.91 each on average. These counts move charge from anions to cations, so they compare only between sites with like neighbours, and to about 0.03 electron. In our tests such counts followed large changes of a gradient, but not always those of about 10%.", "Where the asymmetry is near 1, Vzz's sign and axis say little."]}, "run_times": {"this_property": ["r²SCAN+rVV10 single point with electric field gradients (44 atoms, 90 k-points): 22 s on 16 vCPUs (AMD EPYC).", "r²SCAN+rVV10 single point (44 atoms, 90 k-points): 31 s on 16 vCPUs (AMD EPYC).", "Together these used 14 vCPU-minutes."]}}